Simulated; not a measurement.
{"formula": "Fe2(C2O4)(HPO4)2·4H2O", "space_group": "P2_1/c", "property": "magnetic ground state among collinear orders", "method": {"name": "r²SCAN+U+rVV10 (U = 2.5 eV on Fe)", "program": "dft", "known_error": "On oxides and halides with a U in our tests, it told rightly whether a magnet has a net moment or is an antiferromagnet in 158 of 184, missed measured ordered moments by 0.3 μB on average, and gave an order to 10 of 11 that really have none. Its competing phases and elements may have used any of our builds. Put on one zero, their energies agreed within 0.13 meV per atom in nine of ten, but about one magnetic run in fifty ended in another state."}, "notes": ["The moments are spins alone, and a site's is that within a sphere whose radius is about 0.4 of its atom's shortest bond.", "A label such as O1 counts that element's sites, in the structure's order.", "In our tests on oxides, the gap in r²SCAN with a U missed measured ones by 0.5 eV on average, and was about as often too wide as too narrow."], "caution": "Some of these results are doubtful; see the notes after them.", "values": {"magnetic_order": "antiferromagnetic", "kind_of_order_is_decided_in_this_method": true, "net_moment_μB_per_formula_unit": 0.0, "site_moments_μB": {"Fe": [4.01, -4.01], "O1": [0.09, -0.09], "O2": [0.09, -0.09], "O3": [0.07, -0.07], "O6": [0.05, -0.05], "O8": [0.04, -0.04]}, "list_of_orders": [{"order": "the ground state's order (spins opposed in none of the Fe–Fe pairs at 4.46 Å, all at 4.87 Å and all at 5.50 Å)", "energy_meV_per_magnetic_atom": -21}, {"order": "spins opposed in all of the Fe–Fe pairs at 4.46 Å, none at 4.87 Å and all at 5.50 Å", "energy_meV_per_magnetic_atom": -19.9}, {"order": "spins opposed in all of the Fe–Fe pairs at 4.46 Å, half at 4.87 Å and all at 5.50 Å", "energy_meV_per_magnetic_atom": -15.6}, {"order": "spins opposed in none of the Fe–Fe pairs at 4.46 Å, half at 4.87 Å and all at 5.50 Å", "energy_meV_per_magnetic_atom": -15.1}, {"order": "parallel spins", "energy_meV_per_magnetic_atom": 0}]}, "structure": {"cell": {"a": 7.035, "b": 9.225, "c": 9.452, "beta": 102.58}, "sites": [["Fe", "4e", 0.1878, 0.1861, 0.4665], ["H", "4e", 0.1848, 0.6797, 0.4553], ["H", "4e", 0.2739, 0.6318, 0.6691], ["H", "4e", 0.2438, 0.5174, 0.464], ["H", "4e", 0.4133, 0.1772, 0.2012], ["H", "4e", 0.4897, 0.6598, 0.4355], ["C", "4e", 0.4668, 0.5362, 0.0632], ["P", "4e", 0.0394, 0.6014, 0.7841], ["O", "4e", -0.0012, 0.193, 0.5892], ["O", "4e", 0.0417, 0.0603, 0.3162], ["O", "4e", 0.1089, 0.1342, 0.8568], ["O", "4e", 0.2478, 0.6511, 0.7681], ["O", "4e", 0.2892, 0.6131, 0.5014], ["O", "4e", 0.319, 0.0138, 0.5978], ["O", "4e", 0.3862, 0.1784, 0.0948], ["O", "4e", 0.4325, 0.1424, 0.3792]], "relaxed_in": "r²SCAN+U+rVV10 (U = 2.5 eV on Fe)", "starting_structure": "a calculated one from the Materials Project"}, "ground_state": {"method": "r²SCAN+U+rVV10", "program": "dft", "energy_above_hull_meV_per_atom": 20}, "notes_on_the_results": {"notes": ["By their coarse meshes of k-points, the list's energies can be several meV off.", "Spins are parallel out to 4.46 Å, and opposed in all of the Fe–Fe pairs at 4.87 Å and in all at 5.50 Å. The spins form (1 0 −2) layers 2.2 Å apart, two up and two down.", "This is the lowest state found from 14 collinear starts. The list's distances and energies, per Fe, are from rougher runs with fewer k-points, on the structure relaxed from parallel spins. With the two compared states relaxed and with the full k-points, this state lies 21 meV per Fe below parallel spins. The list leaves out further states, from −11.3 up."]}}